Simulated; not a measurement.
{"formula": "Ba3SbN", "space_group": "P6_3/mmc", "property": "vacancy", "of": {"defect": "Ba vacancy", "charge": 0}, "method": {"name": "r²SCAN+rVV10 supercell, relaxed in a fixed cell", "program": "dft", "known_error": "In 25 pure metals the vacancy's energy was 0.3 eV from the measured one on average and up to 1.1 eV off, and five vacancies other than O's in compounds with a gap were 0.2 to 1.1 eV too low; no alloy or metallic compound was checked, and of magnetic compounds only two oxides, whose O vacancies were 0.3 and 0.9 eV too high."}, "notes": ["It is in a supercell of 60 atoms that repeats every 13.0 Å.", "In the compound the chemical potential of Ba is at most its element's, and wherever it is lower, the vacancy costs less by as much.", "Only the neutral defect was calculated, though in a crystal with a gap a charged one may cost less.", "The values leave out spin–orbit coupling.", "The remaining notes are on the crystal's structure and ground state.", "Without spin–orbit coupling, a narrow gap in r²SCAN+rVV10 of a compound of Sb, Te, Hg or Tl can be too wide as well as too narrow."], "caution": "The crystal's structure or ground state is in some doubt; see the notes after the results.", "structure": {"cell": {"a": 7.529, "c": 6.627}, "sites": [["Ba", "6h", 0.8396, 0.6792, 0.25], ["Sb", "2c", "1/3", "2/3", 0.25], ["N", "2a", 0, 0, 0]], "relaxed_in": "r²SCAN+rVV10", "starting_structure": "a calculated one from the Materials Project"}, "values": {"formation_energy_with_its_atom_put_in_its_element_eV": 3.22, "element_as": "bcc Ba (space group Im-3m)", "change_of_net_moment_muB": 0.0}, "ground_state": {"method": "r²SCAN+rVV10", "program": "dft", "energy_above_hull_meV_per_atom": 0, "magnetic_order": "none"}, "notes_on_the_results": {"notes": ["The atom was taken from Ba, but on relaxing, a neighbour on Ba moves into its place.", "The crystal's gap in r²SCAN+rVV10 is 1.05 eV, and the vacancy leaves no level deep in it, and no free electrons or holes.", "A learned potential (PET-OMat) gave DFT its first guess. It also pushed the atoms around this vacancy to look for other minima, and the lowest that it reached in that way led DFT to the form that counts. Such a search can miss a still lower one. A further starting structure for DFT had a new bond between two of the vacancy's anions. That gave no clearly lower form. Also relaxed: the same site from its first guess, 0.04 eV higher (its largest move is N's 0.27 Å); the same site from a starting structure with bonded anions, 1.18 eV higher (its largest move is N's 0.93 Å and its shortest new contact is N–N at 1.47 Å).", "The remaining notes are on the crystal's structure and ground state.", "Learned potentials relaxed some other structures of this formula and put them higher, and DFT didn't calculate them, so one may still be lower."]}, "run_times": {"this_property": ["The learned potential PET-OMat, relaxations of a supercell with a vacancy (59 atoms, 1 defect position): 33 s on 16 vCPUs (Intel Xeon).", "r²SCAN+rVV10 relaxation in a fixed cell, 4 runs (2×2×2 k-mesh): from 43 s (59 atoms, 5 steps) to 2.1 min (59 atoms, 13 steps) on 16 vCPUs (AMD EPYC), summing to 5.0 min.", "r²SCAN+rVV10 single point, 9 runs (59 atoms, 2×2×2 k-mesh): from 20 s to 82 s (spin-polarised) on 16 vCPUs (AMD EPYC), summing to 7.5 min.", "r²SCAN+rVV10 single point (10 atoms, 48 k-points): 9 s on 4 vCPUs (AMD EPYC).", "Together these used 3.5 vCPU-hours.", "Its runs, timed or not, include those on the perfect crystal, but not any shared ones behind its element's energy."]}}